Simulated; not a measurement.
{"formula": "LaMoBO6", "space_group": "P2_1/c", "property": "Bader charges", "method": {"name": "r²SCAN, with Bader's analysis of the density", "program": "our DFT code", "known_error": "In our tests on over 100 crystals, our DFT code's and VASP's mean charges of an element differed by 0.01 e in the median, and by about 0.3 e at most, in perchlorates, where our DFT code's match a calculation with all the electrons."}, "notes": ["Sites are numbered by element in the order of the structure's list, and are given only where an element's atoms differ by 0.05 e or more.", "A Bader charge is not an oxidation state: in a salt it's usually smaller, and in an alloy it also counts how the atoms share the space.", "Our own script averages the atoms' charges, and gives any maximum of the density on a bond between two like atoms of a non-metal or metalloid to those atoms.", "The remaining notes are on the crystal's structure and ground state.", "In a wide-gap oxide of Ti, V, Nb, Ta, Mo or W, the gap in r²SCAN is typically 0 to 15% below the measured edge of absorption, by our tests."], "structure": {"cell": {"a": 10.304, "b": 4.169, "c": 23.809, "beta": 115.16}, "sites": [["La", "4e", 0.1687, 0.2155, 0.4848], ["La", "4e", 0.3321, 0.7469, 0.7648], ["Mo", "4e", 0.0346, 0.6961, 0.8397], ["Mo", "4e", 0.4663, 0.1713, 0.9097], ["B", "4e", 0.1928, 0.6651, 0.5954], ["B", "4e", 0.3054, 0.1656, 0.6539], ["O", "4e", 0.0333, 0.2217, 0.347], ["O", "4e", 0.0889, 0.7307, 0.0428], ["O", "4e", 0.1025, 0.7165, 0.4224], ["O", "4e", 0.1492, 0.215, 0.2082], ["O", "4e", 0.1506, 0.7191, 0.305], ["O", "4e", 0.2296, 0.1591, 0.1003], ["O", "4e", 0.2683, 0.6588, 0.149], ["O", "4e", 0.3498, 0.741, 0.0418], ["O", "4e", 0.3508, 0.2457, 0.4446], ["O", "4e", 0.3989, 0.2411, 0.3272], ["O", "4e", 0.4094, 0.2344, 0.207], ["O", "4e", 0.4684, 0.747, 0.4026]], "relaxed_in": "r²SCAN", "starting_structure": "a measured one from the Crystallography Open Database"}, "values": {"mean_charges_e": {"La": 2.31, "Mo": 2.77, "B": 2.43, "O": -1.25}, "charges_of_unlike_sites_e": {"O1": -1.03, "O2": -1.55, "O3": -1.14, "O4": -1.1, "O5": -1.04, "O6": -1.65, "O7": -1.65, "O8": -1.1, "O9": -1.03, "O10": -1.14, "O11": -1.55, "O12": -1.04}, "mean_basin_volumes_Å3": {"La": 17.7, "Mo": 10.1, "B": 1.4, "O": 14.4}}, "ground_state": {"method": "r²SCAN", "program": "our DFT code", "energy_above_hull_meV_per_atom": 1, "magnetic_order": "none"}, "run_times": {"this_property": ["Our DFT code, r²SCAN single point with Bader charges (72 atoms, 42 k-points): 81 s on 16 vCPUs (AMD EPYC)."]}}